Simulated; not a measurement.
{"material": "amorphous SiO₂/largely crystalline HfO₂ with an oxide layer of 50% Ce and 50% Zr", "family": "dipole layers between amorphous silica and largely crystalline hafnia", "design": {"dopant": "Ce", "codopant": "Zr", "share": 50}, "added_cations_1e14_per_cm2": {"Ce": 3.63, "Zr": 3.63}, "method": "Learned potentials made this structure. NEP89 quenched the two films, and PET-MAD relaxed them, and then, with every mass set to 25 u, melted the middle of the stack at 5000 K, held it at 3200 K for 4.5 ps, cooled it to 1400 K in 9 ps and then to 100 K, and relaxed it. r²SCAN at 500 eV (PAW, Γ point, dipole correction) then relaxed it for up to 12 steps, towards 0.12 eV/Å. Atoms tagged 0 stayed where the potentials put them, and those tagged 2 moved as one body. The undoped stacks' and crystalline oxides' values were calculated beforehand in the DFT code, with the same PAW files. A threshold shift is the vacuum step of a blank, which is the same stack with a layer of HfO₂, less this stack's.", "check_against_measurements": "This method missed its check: for six elements, differences between mean shifts were 0.32 V off, where 0.25 was allowed and predicting no change gives 0.44. That supports a large change's direction, and not its size. The other quantities are unchecked. No measured shift was compared for Ce. No measured shift was compared for Zr.", "limits": "There is no silicon channel, gate metal or fixed charge, and the layer was put at the interface by hand. The potentials have no explicit long-range electrostatics. PET-MAD's energies favour large dipoles more than r²SCAN's do, so it probably exaggerates differences between layers. The slab's free faces can set its gap. The melt's height is fixed by an assumed volume for each oxide, which the added thickness mostly repeats.", "note": "This is one small glass. Its step scatters from glass to glass by 0.6 to 1.2 V, depending on the layer, so only the mean of many is a prediction. A state's shares are as the DFT code divides it among the atoms, and another division would give other shares.", "zero_of_the_shifts": "The blank only adds HfO₂ to HfO₂, which should shift nothing, yet its vacuum step lies 0.26 ± 0.05 V from that of the stack with no layer, for an unknown cause. So the zero of these shifts is unsure by about that much, and those from the blank were mostly more negative than the measured ones.", "threshold_shift_of_all_cells_V": {"mean": -0.404, "standard_error": 0.06, "cells": 124, "mean_from_the_stack_with_no_layer": -0.144}, "r2SCAN": {"vacuum_step_hafnia_less_silica_eV": -0.838, "slab_gap_eV": 1.141, "highest_filled_state_shares": {"O": 0.95, "Si": 0.0, "Hf": 0.04, "Zr": 0.0, "Ce": 0.0}, "lowest_empty_state_shares": {"O": 0.04, "Si": 0.0, "Hf": 0.0, "Zr": 0.0, "Ce": 0.96}, "threshold_shift_V": -0.527, "largest_force_left_eV_per_angstrom": 0.069, "dopants": {"Ce": {"effective_coordination_number": 4.87, "oxygen_bond_angstrom": 2.246, "share_of_its_oxygens_on_Si": 0.39, "share_of_its_oxygens_on_Hf": 0.5}, "Zr": {"effective_coordination_number": 4.67, "oxygen_bond_angstrom": 2.046, "share_of_its_oxygens_on_Si": 0.35, "share_of_its_oxygens_on_Hf": 0.55}}, "Si_O_Si_bridges": 41, "oxygens_on_one_Si": 14, "O_O_bonds": 0}, "structure_from_the_learned_potentials": {"cell_angstrom": [10.5, 10.5, 30.0], "elements": "O O O O O Si Si O Si Si Si Si O O O O O O Si O O O Si O Si Si O Si Si O O O O O O Si O O O O Si O O O O Si Si Si O O O Si Si Si O O O O O O O Si O O O Si O O Si Si O O Hf O O O Hf Hf O O O O Hf O O Hf O O Hf O Hf O O O Hf O O O O O Hf Hf O O O O O O O Hf O O O O O O O Hf Hf Hf Hf O O O O O Hf O O Hf Hf O O Hf Hf O O Hf Hf O Hf Hf O O Zr O Zr Ce O O O Ce Ce O O O O Ce O O Zr Zr O O O O O O", "tags": "000111011101001011000011101100111010001100010100101011000010011110001111122112112121112111222211122221122222211211121122211122222212112112111221111111111111111111111111", "positions_angstrom": [[0.65, 7.372, 8.925], [7.923, 1.244, 9.154], [8.606, 9.774, 6.141], [3.453, 2.236, 15.392], [3.474, 9.252, 10.039], [7.385, 7.303, 10.225], [7.054, 9.508, 6.584], [5.32, 7.824, 15.519], [8.082, 2.858, 9.532], [9.521, 2.06, 14.694], [3.577, 5.791, 7.516], [6.929, 7.915, 15.503], [9.646, 9.429, 8.448], [1.666, 3.479, 5.589], [8.872, 7.967, 10.437], [0.365, 2.667, 7.687], [1.082, 2.645, 11.981], [2.111, 5.569, 11.485], [6.63, 6.561, 7.319], [2.725, 1.775, 7.21], [2.504, 6.864, 6.917], [7.392, 6.573, 8.764], [8.922, 7.439, 17.662], [0.422, 2.549, 15.289], [6.249, 4.694, 11.305], [6.426, 0.661, 8.891], [5.585, 0.332, 10.223], [10.091, 3.178, 11.948], [10.016, 9.482, 6.88], [9.395, 3.806, 5.816], [9.364, 3.023, 10.512], [10.182, 4.766, 12.376], [4.688, 9.514, 12.379], [0.58, 0.2, 6.697], [6.437, 4.338, 12.86], [1.262, 1.297, 7.7], [8.175, 3.65, 8.129], [7.003, 2.709, 5.89], [6.793, 3.513, 10.314], [4.745, 5.167, 10.884], [0.353, 3.848, 6.54], [1.536, 0.612, 9.129], [5.041, 6.431, 7.608], [2.614, 0.706, 11.426], [3.737, 4.37, 6.77], [1.13, 5.589, 12.809], [5.783, 1.675, 6.199], [3.136, 2.977, 6.205], [7.284, 6.024, 11.27], [4.432, 2.27, 5.472], [3.572, 10.185, 16.223], [7.929, 3.869, 6.543], [3.186, 4.901, 10.442], [2.114, 10.14, 10.293], [6.676, 9.743, 8.156], [6.801, 7.912, 6.414], [5.627, 1.62, 7.834], [6.175, 0.134, 5.757], [2.794, 1.808, 20.911], [0.434, 5.36, 7.157], [0.163, 8.031, 6.464], [10.217, 8.496, 9.658], [0.787, 9.242, 10.649], [8.188, 2.658, 15.44], [9.02, 5.97, 18.405], [0.928, 6.899, 7.37], [2.892, 5.455, 8.947], [7.207, 5.324, 6.432], [4.96, 9.421, 10.81], [2.625, 2.332, 11.65], [2.985, 3.285, 10.385], [9.332, 0.498, 15.082], [1.854, 0.626, 19.551], [1.511, 0.097, 22.515], [10.256, 8.202, 24.525], [6.008, 0.532, 17.436], [8.658, 9.828, 20.355], [3.258, 1.514, 22.999], [6.698, 9.373, 20.489], [10.07, 0.944, 20.773], [6.76, 0.144, 24.47], [7.564, 3.958, 19.759], [10.256, 6.762, 23.002], [2.085, 7.895, 15.769], [1.22, 9.256, 19.745], [8.743, 5.578, 20.391], [5.007, 7.877, 22.712], [2.908, 3.11, 17.847], [5.287, 7.377, 20.014], [9.327, 5.272, 15.282], [5.008, 9.35, 24.1], [8.519, 5.348, 22.516], [3.258, 0.144, 24.471], [8.505, 7.874, 22.714], [4.21, 1.633, 17.18], [5.133, 8.558, 18.479], [10.018, 3.998, 20.808], [6.754, 8.203, 24.528], [5.007, 2.628, 22.708], [6.759, 5.393, 24.471], [5.008, 4.1, 24.099], [1.707, 3.694, 20.756], [1.726, 10.424, 14.112], [10.261, 5.393, 24.475], [3.258, 5.395, 24.473], [3.259, 8.204, 24.526], [8.519, 0.097, 22.516], [1.51, 5.347, 22.516], [10.26, 0.142, 24.473], [1.632, 7.343, 20.008], [1.312, 4.97, 16.893], [8.508, 2.626, 22.713], [3.418, 7.199, 20.892], [2.801, 7.173, 18.294], [9.394, 3.111, 17.79], [1.507, 7.875, 22.715], [5.201, 5.607, 19.052], [0.784, 6.309, 15.486], [3.256, 6.765, 23.0], [6.755, 6.764, 23.002], [1.508, 9.35, 24.101], [8.035, 0.767, 19.17], [5.829, 0.888, 14.406], [1.266, 0.792, 17.507], [5.013, 0.101, 22.515], [10.26, 2.953, 24.523], [8.508, 9.348, 24.101], [6.756, 2.954, 24.524], [1.511, 2.625, 22.711], [1.51, 4.099, 24.1], [9.182, 2.49, 19.687], [3.26, 2.953, 24.525], [6.468, 1.768, 20.942], [5.541, 3.591, 20.404], [6.757, 1.516, 23.0], [10.264, 6.88, 20.882], [6.986, 6.609, 20.856], [8.511, 4.099, 24.1], [5.823, 0.415, 19.453], [7.472, 9.381, 15.751], [3.272, 5.116, 18.283], [10.259, 1.512, 22.999], [5.009, 5.35, 22.514], [3.76, 0.361, 18.919], [8.063, 5.514, 13.743], [1.563, 5.318, 19.518], [7.158, 0.815, 15.793], [4.479, 4.054, 14.842], [7.531, 7.095, 16.829], [0.839, 2.52, 19.303], [3.689, 2.529, 12.828], [7.649, 4.397, 16.882], [0.897, 9.898, 15.821], [6.69, 5.085, 15.202], [5.717, 2.973, 16.404], [3.606, 4.195, 20.355], [8.899, 8.547, 18.839], [3.852, 0.404, 13.862], [5.236, 2.466, 18.909], [3.995, 5.368, 16.367], [0.923, 3.013, 17.17], [3.893, 8.273, 16.806], [1.952, 5.045, 14.104], [0.421, 6.879, 13.48], [10.127, 7.733, 16.612], [7.544, 7.34, 14.101], [6.079, 8.246, 10.461], [9.261, 2.443, 13.12]]}, "structure_after_r2SCAN": {"cell_angstrom": [10.5, 10.5, 30.0], "elements": "O O O O O Si Si O Si Si Si Si O O O O O O Si O O O Si O Si Si O Si Si O O O O O O Si O O O O Si O O O O Si Si Si O O O Si Si Si O O O O O O O Si O O O Si O O Si Si O O Hf O O O Hf Hf O O O O Hf O O Hf O O Hf O Hf O O O Hf O O O O O Hf Hf O O O O O O O Hf O O O O O O O Hf Hf Hf Hf O O O O O Hf O O Hf Hf O O Hf Hf O O Hf Hf O Hf Hf O O Zr O Zr Ce O O O Ce Ce O O O O Ce O O Zr Zr O O O O O O", "tags": "000111011101001011000011101100111010001100010100101011000010011110001111122112112121112111222211122221122222211211121122211122222212112112111221111111111111111111111111", "positions_angstrom": [[0.65, 7.372, 8.925], [7.923, 1.244, 9.154], [8.606, 9.774, 6.141], [3.394, 2.07, 15.284], [3.478, 9.222, 9.955], [7.393, 7.281, 10.225], [7.054, 9.508, 6.584], [5.27, 7.704, 15.411], [8.076, 2.849, 9.511], [9.486, 1.92, 14.567], [3.577, 5.791, 7.516], [6.877, 7.793, 15.407], [9.646, 9.429, 8.448], [1.666, 3.479, 5.589], [8.878, 7.946, 10.439], [0.365, 2.667, 7.687], [1.101, 2.587, 11.873], [2.08, 5.478, 11.45], [6.63, 6.561, 7.319], [2.725, 1.775, 7.21], [2.504, 6.864, 6.917], [7.392, 6.573, 8.764], [8.86, 7.248, 17.552], [0.372, 2.459, 15.148], [6.236, 4.658, 11.262], [6.426, 0.661, 8.891], [5.583, 0.308, 10.219], [10.098, 3.083, 11.879], [10.016, 9.482, 6.88], [9.395, 3.806, 5.816], [9.379, 3.018, 10.443], [10.15, 4.653, 12.365], [4.637, 9.391, 12.317], [0.58, 0.2, 6.697], [6.444, 4.235, 12.792], [1.262, 1.297, 7.7], [8.175, 3.65, 8.129], [7.003, 2.709, 5.89], [6.772, 3.49, 10.262], [4.73, 5.141, 10.879], [0.353, 3.848, 6.54], [1.536, 0.612, 9.129], [5.041, 6.431, 7.608], [2.661, 0.659, 11.387], [3.737, 4.37, 6.77], [1.1, 5.482, 12.769], [5.783, 1.675, 6.199], [3.136, 2.977, 6.205], [7.275, 5.982, 11.247], [4.432, 2.27, 5.472], [3.506, 10.012, 16.074], [7.929, 3.869, 6.543], [3.182, 4.853, 10.416], [2.128, 10.107, 10.255], [6.676, 9.743, 8.156], [6.801, 7.912, 6.414], [5.627, 1.62, 7.834], [6.175, 0.134, 5.757], [2.72, 1.568, 20.773], [0.434, 5.36, 7.157], [0.163, 8.031, 6.464], [10.214, 8.491, 9.658], [0.796, 9.234, 10.639], [8.13, 2.527, 15.261], [8.956, 5.766, 18.265], [0.928, 6.899, 7.37], [2.892, 5.455, 8.947], [7.207, 5.324, 6.432], [4.952, 9.377, 10.757], [2.653, 2.289, 11.585], [3.025, 3.232, 10.316], [9.312, 0.366, 14.982], [1.784, 0.418, 19.406], [1.45, -0.159, 22.375], [10.195, 7.946, 24.385], [5.945, 0.337, 17.285], [8.6, 9.617, 20.244], [3.198, 1.257, 22.858], [6.648, 9.15, 20.355], [10.02, 0.729, 20.636], [6.699, -0.113, 24.33], [7.505, 3.736, 19.577], [10.196, 6.506, 22.862], [2.031, 7.736, 15.687], [1.154, 9.045, 19.577], [8.678, 5.347, 20.261], [4.946, 7.62, 22.571], [2.859, 2.924, 17.72], [5.234, 7.173, 19.921], [9.275, 5.129, 15.226], [4.947, 9.094, 23.96], [8.458, 5.092, 22.376], [3.197, -0.112, 24.331], [8.444, 7.618, 22.574], [4.148, 1.441, 17.071], [5.063, 8.359, 18.386], [9.946, 3.769, 20.665], [6.693, 7.946, 24.388], [4.947, 2.372, 22.568], [6.698, 5.136, 24.33], [4.947, 3.843, 23.959], [1.634, 3.469, 20.634], [1.649, 10.259, 13.994], [10.2, 5.137, 24.335], [3.197, 5.138, 24.333], [3.198, 7.948, 24.386], [8.458, -0.16, 22.376], [1.449, 5.09, 22.376], [10.199, -0.114, 24.333], [1.561, 7.134, 19.878], [1.283, 4.785, 16.801], [8.448, 2.369, 22.573], [3.349, 6.969, 20.757], [2.724, 6.972, 18.169], [9.324, 2.898, 17.639], [1.446, 7.619, 22.575], [5.145, 5.404, 18.959], [0.745, 6.141, 15.435], [3.196, 6.508, 22.86], [6.695, 6.507, 22.862], [1.448, 9.093, 23.961], [7.982, 0.542, 19.03], [5.789, 0.761, 14.291], [1.232, 0.617, 17.346], [4.952, -0.156, 22.375], [10.199, 2.696, 24.383], [8.448, 9.092, 23.96], [6.696, 2.698, 24.384], [1.45, 2.369, 22.571], [1.45, 3.842, 23.96], [9.116, 2.264, 19.543], [3.2, 2.697, 24.385], [6.421, 1.539, 20.801], [5.475, 3.368, 20.277], [6.696, 1.259, 22.86], [10.188, 6.655, 20.745], [6.93, 6.372, 20.723], [8.451, 3.842, 23.96], [5.78, 0.192, 19.31], [7.464, 9.247, 15.636], [3.219, 4.923, 18.192], [10.199, 1.256, 22.859], [4.948, 5.093, 22.374], [3.69, 0.147, 18.761], [8.042, 5.4, 13.673], [1.502, 5.104, 19.412], [7.11, 0.676, 15.667], [4.454, 3.9, 14.753], [7.462, 6.955, 16.726], [0.771, 2.311, 19.157], [3.685, 2.502, 12.779], [7.594, 4.222, 16.784], [0.817, 9.7, 15.689], [6.643, 4.96, 15.125], [5.681, 2.802, 16.303], [3.541, 3.952, 20.205], [8.848, 8.342, 18.729], [3.782, 0.288, 13.77], [5.178, 2.248, 18.783], [3.973, 5.21, 16.285], [0.877, 2.828, 17.044], [3.842, 8.113, 16.718], [1.918, 4.908, 14.046], [0.391, 6.768, 13.443], [10.071, 7.558, 16.514], [7.502, 7.213, 14.01], [6.086, 8.22, 10.427], [9.269, 2.254, 12.978]]}, "run_times": ["melt and quench of 2 cells with the learned potential PET-MAD, 64 runs (168 atoms): 3,961 to 6,236 s each on 4 vCPUs (AMD EPYC, Intel Xeon).", "r²SCAN relaxation, 126 runs (168 atoms): 419 to 7,261 s each on 16 vCPUs (AMD EPYC, Intel Xeon).", "HSE06 single point, 4 runs (168 atoms): 572 to 2,660 s each on 16 vCPUs (AMD EPYC, Intel Xeon).", "r²SCAN relaxation, with no result as it passed its time limit: 21,604 s on 16 vCPUs (AMD EPYC)."]}